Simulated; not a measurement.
{"formula": "Sc2AuAl", "space_group": "P4/mmm", "property": "electric field gradients and quadrupole couplings", "method": {"name": "r²SCAN", "program": "dft", "known_error": "These runs use's own PAW data, which differ from the ground state's."}, "notes": ["The gradients are for atoms at rest. Vzz is the tensor's principal value of largest size. A coupling is the size of eQVzz/h, for the isotope's tabulated quadrupole moment Q (Stone, IAEA, INDC(NDS)-0833, 2021).", "Spin–orbit coupling is left out, which can move the gradients at and beside Au. In our tests it moved some heavy elements' by next to nothing, and Bi's in Bi₂Se₃ by over half."], "caution": "Some of these results are doubtful; see the notes after them.", "values": {"sites": {"Sc": {"Vzz_1e21_V_per_m2": 0.31, "asymmetry": 0.0, "isotope": "45Sc", "quadrupole_coupling_size_MHz": 1.65, "highest_NQR_line_MHz": 0.353}, "Au": {"Vzz_1e21_V_per_m2": -0.76, "asymmetry": 0.0, "Vzz_axis": "along c", "isotope": "197Au", "quadrupole_coupling_size_MHz": 10.0, "highest_NQR_line_MHz": 5.01}, "Al": {"Vzz_1e21_V_per_m2": -1.32, "asymmetry": 0.0, "isotope": "27Al", "quadrupole_coupling_size_MHz": 4.68, "highest_NQR_line_MHz": 1.4}}}, "structure": {"cell": {"a": 3.32, "c": 7.084}, "sites": [["Sc", "2g", 0, 0, 0.2432], ["Au", "1c", 0.5, 0.5, 0], ["Al", "1d", 0.5, 0.5, 0.5]], "relaxed_in": "r²SCAN", "starting_structure": "a calculated one from the Alexandria database"}, "ground_state": {"method": "r²SCAN", "program": "dft", "energy_above_hull_meV_per_atom": 47, "magnetic_order": "none"}, "notes_on_the_results": {"notes": ["At Au, a coarser mesh of k-points changes the gradient by 9%.", "By Löwdin's projections in the DFT code, Au's d orbitals hold 9.59 electrons, and dxy + dx²−y² − (dxz + dyz)/2 − dz² is 0.00, with z along the axis of Vzz. These counts move charge from anions to cations, so they compare only between sites with like neighbours, and to about 0.03 electron. A positive imbalance makes Vzz more positive, but uneven p orbitals, which aren't counted, often outweigh it.", "The gradient at Au is less sure than the known error says. Those of linear gold(I) were 11 to 38% too small, and those of square-planar gold(III) up to 1.9 mm/s off, most of all where the measured one is near zero.", "At Sc and Al, a coarser mesh of k-points may change the gradient by up to a quarter, or by 0.04 × 10²¹ V/m² where it is small."]}, "run_times": {"this_property": ["r²SCAN single point with electric field gradients (4 atoms, 12,672 k-points): 1.9 min on 4 vCPUs (Intel Xeon).", "r²SCAN single point with electric field gradients on a coarser k-mesh as a check (4 atoms, 5,054 k-points): 34 s on 4 vCPUs (Intel Xeon).", "r²SCAN single point (4 atoms, 2,700 k-points): 10 s on 4 vCPUs (AMD EPYC).", "Together these used 11 vCPU-minutes."]}}